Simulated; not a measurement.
{"formula": "Na2MgGeO4", "space_group": "Pc", "property": "quasiparticle band gap", "method": {"name": "G₀W₀ from r²SCAN, without phonons or spin–orbit coupling, but for the values that name the coupling", "program": "dft", "known_error": "In our tests on 25 oxides such as SnO₂, CaO and LaAlO₃, G₀W₀ from r²SCAN missed 12 measured band gaps by 0.4 eV on average, either way, and lay 0.3 above 13 edges of absorption."}, "notes": ["For the gap with spin–orbit coupling, each band edge is moved as the coupling moves it in r²SCAN.", "Excitons absorb light below this gap: by some tens of meV in a covalent semiconductor, by up to several tenths of an eV in an oxide, and by 1 to 4 eV where molecular ions or separate groups, such as NO₂⁻ or VO₄³⁻, hold them.", "The DFT code gives the quasiparticle levels, and our own scripts extrapolate them in plane waves and k-points and interpolate them onto a denser mesh of k-points.", "Coordinates of k are in the reciprocal axes of the conventional cell."], "structure": {"cell": {"a": 5.33, "b": 5.625, "c": 8.89, "beta": 126.78}, "sites": [["Na", "2a", 0, 0.1731, 0], ["Na", "2a", 0.2534, 0.3204, 0.7554], ["Mg", "2a", 0.7367, 0.3165, 0.2499], ["Ge", "2a", 0.4853, 0.1833, 0.5027], ["O", "2a", 0.1305, 0.2072, 0.4749], ["O", "2a", 0.4243, 0.2938, 0.2982], ["O", "2a", 0.5942, 0.1187, 0.031], ["O", "2a", 0.7715, 0.3477, 0.704]], "relaxed_in": "r²SCAN", "starting_structure": "a calculated one from the Materials Cloud three-dimensional crystals database, as copied in the data set Massive Atomic Diversity"}, "values": {"band_gap_eV": 6.61, "gap_type": "indirect", "valence_top_at": "zone-boundary point k = (0.5, 0, 0)", "conduction_bottom_at": "Γ", "least_direct_gap_eV": 6.73, "least_direct_gap_at": "Γ", "numerical_error_eV": 0.09, "quasiparticle_weight_at_valence_top": 0.78, "quasiparticle_weight_at_conduction_bottom": 0.86, "gap_between_the_same_states_in_r²SCAN_eV": 4.04, "gap_between_the_same_states_with_bare_exchange_eV": 13.4, "band_gap_with_spin_orbit_eV": 6.61, "least_direct_gap_with_spin_orbit_eV": 6.73}, "ground_state": {"method": "r²SCAN", "program": "dft", "energy_above_hull_meV_per_atom": 0, "band_gap_eV": 4.04, "magnetic_order": "none"}, "notes_on_the_results": {"notes": ["On 32 k-points, with the screening and the empty bands cut off at 100 eV, G₀W₀'s gap is an unconverged 6.06 eV. Extrapolating the mesh, from 16 and 32 points, changes that by −0.01 eV. Extrapolating the basis, by runs with harder PAW files and cutoffs of up to 260 eV on a coarser mesh, and by a remainder that is fitted to higher cutoffs in small cells, changes it by +0.57 eV. The numerical error is about ±0.09 eV, mostly from the basis.", "Spin–orbit coupling changes r²SCAN's gap by under 0.02 eV."]}, "run_times": {"this_property": ["G₀W₀@r²SCAN quasiparticle energies with their ground state, 4 runs (16 atoms): from 11 s (2 k-points, 551 bands, 100 eV screening cutoff) to 88 s (16 k-points, 551 bands, 100 eV screening cutoff) on 4 vCPUs (Intel Xeon), summing to 2.8 min.", "G₀W₀@r²SCAN quasiparticle energies with their ground state, 2 runs (16 atoms): 35 s (2 k-points, 2,098 bands, 260 eV screening cutoff) and 53 s (32 k-points, 551 bands, 100 eV screening cutoff) on 16 vCPUs (Intel Xeon).", "r²SCAN single point with band energies (16 atoms, 48 k-points, bands at 10 k-points): 10 s on 4 vCPUs (Intel Xeon).", "r²SCAN+SOC single point with band energies (16 atoms, 48 k-points, with a search for the band edges over many further k-points): 22 s on 16 vCPUs (Intel Xeon).", "Together these used 41 vCPU-minutes."]}}